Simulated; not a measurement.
{"formula": "TiO2", "space_group": "I4_1/amd", "property": "point defect", "of": {"defect": "Nb on Ti's site"}, "method": {"name": "r²SCAN supercell at one k-point, searched from several starting structures in PBEsol, relaxed in VASP, given its energies by single points in our DFT code, corrected for its size, and set against HSE06's band edges, with VASP's changes of energy in a larger supercell of 144 atoms", "program": "VASP 6.6.1 for the supercells' structures, with our DFT code for their energies, our DFT code for the band edges and the permittivity, and pydefect 0.10.1 for the correction", "known_error": "Twenty donors' levels were 0.15 eV from measured ones on average, but the seven deeper than 0.1 eV were 0.4 off and the worst 1.4; formation energies were 0.5 eV off for Schottky and Frenkel pairs, nearly all in halides, and a like calculation of neutral oxygen vacancies was 0.8 eV off; those tests had no larger supercell. All those tests but the oxygen vacancies' had VASP's energies for the supercells, and not our DFT code's. The cells weren't relaxed again in our DFT code, which would usually change the energies only slightly."}, "notes": ["Charges from +1 to −1 were calculated, in a supercell of 72 atoms whose images lie 9.6 Å apart. There, at one mean-value k-point, away from Γ, VASP relaxed eight defect structures with PBEsol, and then, with r²SCAN, the best at each charge that the defect held. A relaxation stops, often at its first step in the second functional, once it is predicted to gain under 4 meV more in the first or 8 meV in the second, and that gain is counted. One that runs out of steps may have up to 50 meV left. The size correction (after Kumagai and Oba) uses a static permittivity of 27 to 57 by axis.", "Only the nearest neighbours are listed, so longer bonds may be left out. In such a compound of Ti, HSE06's gap may be too wide as well as too narrow, and the levels' depths err with it. The edges' error also passes into the formation energies of charged states, and of those with a shallow or localised carrier.", "The remaining notes are on the crystal's structure and ground state.", "The gap in r²SCAN is typically 20 to 30% too narrow, by our tests."], "structure": {"origin_choice": 2, "cell": {"a": 3.778, "c": 9.583}, "sites": [["Ti", "4a", 0, 0.75, 0.125], ["O", "8e", 0, 0.25, 0.0823]], "relaxed_in": "r²SCAN", "starting_structure": "a measured one from the Crystallography Open Database"}, "values": {"host_band_gap_eV": 3.64, "stable_charges": [1, 0], "further_charges_may_be_stable": true, "transition_levels": [{"charges": "+1/0", "above_valence_band_eV": 3.63, "below_conduction_band_eV": 0.0, "kind": "shallow donor"}], "formation_energy_with_fermi_level_at_valence_band_top_eV": {"+1": -3.44, "0": 0.19}, "formation_energy_with_fermi_level_in_mid_gap_eV": -1.62, "growth_for_these_energies": {"favours_the_defect": "most", "chemical_potentials_from_elements_at_0_K_eV": {"Nb": -2.4, "Ti": -3.81}, "in_equilibrium_with": ["solid Ti₁₅NbO₃₂ from the Materials Project"]}}, "measured": ["Measured on TiO2 (phase not stated): defect level below the conduction band 0.05 eV (for Nb, donor, approximate ionization energy).", "Measured on TiO2 (phase not stated): defect level below the conduction band 0.2 eV (for Nb, donor, impurity ionisation energy)."], "ground_state": {"method": "r²SCAN", "program": "our DFT code", "energy_above_hull_meV_per_atom": 0, "magnetic_order": "none"}, "notes_on_the_results": {"notes": ["Aligned by the mean electrostatic potential, HSE06's valence-band top lies 0.63 eV below r²SCAN's, and its conduction-band bottom 0.49 eV above r²SCAN's, whose gap is 2.51 eV with the supercell's settings. Unless it is said below, a deep level stays put while those edges move, so its depth changes by that edge's shift.", "The formation energies and levels are from single points in our DFT code with r²SCAN, at the same k-point, on the structures that VASP relaxed: the perfect cell's and the defect's at a charge of +1. The elements' energies are our DFT code's too, as the chemical potentials are. The structures, the spins, the orbitals that decide which states count, the band masses and the changes in the larger supercell are VASP's. So are r²SCAN's own gap and band edges above.", "With r²SCAN, VASP also relaxed the states that are stable or nearly so in a larger supercell, of 144 atoms whose images lie 12.2 Å apart, and corrected them likewise. That changed their energies by 0.00 eV at +1. The results include those changes, while the structures and any other state's energy are the first cell's. Counting from the valence-band top, the first cell alone gave (+1/0) shallow, under 0.01 eV from the conduction-band bottom by a hydrogen-like model.", "The level (+1/0) is shallow: no deeper state of its electron was found by a search that began in PBEsol, and a hydrogen-like model with a calculated band mass of 0.63 free-electron masses binds it by under 0.01 eV.", "At a charge of +1, it has 6 O at 1.96 to 2.04 Å, where Ti had 6 O at 1.93 to 1.99 Å.", "Where Nb has a partly filled d or f shell, its levels are less sure, since r²SCAN misplaces such a shell. At a charge of −1 each of the search's usual starting structures that settled in PBEsol left the extra electrons in its conduction band, which lies too low, or just below it, in an orbital that reaches far from the defect. In the perfect supercell, the best of nine other k-points puts the lowest empty level 0.21 eV higher than the usual one does. So four distorted starting structures were relaxed again at that k-point, whose total energies can't be set against the usual one's. None gave a settled structure with those electrons localised below the usual k-point's conduction band. A DX centre isn't ruled out.", "O₂ is taken as no richer than at 1000 K and 1 bar, and all else is at 0 K. With the Fermi level less than 3.44 eV above the valence-band top its energy is below zero, so it would form until it had pushed the Fermi level back."]}, "run_times": {"this_property": ["Our DFT code, r²SCAN single point, 3 runs: from 3 s (6 atoms, 147 k-points) to 54 s (72 atoms, 1 k-point, charged cell) on 4 vCPUs, summing to 77 s.", "Our DFT code, HSE06 single point with band energies (6 atoms, 147 k-points, bands at 5 k-points): 23 s on 16 vCPUs (AMD EPYC).", "Our DFT code, r²SCAN single point with band energies (6 atoms, 243 k-points, bands at 4 k-points): 7 s on 4 vCPUs (AMD EPYC).", "Our DFT code, r²SCAN DFPT Γ-point phonons, permittivity and Born charges with their ground state (6 atoms, 200 k-points, further k-points of its own for the field's response): 23 s on 4 vCPUs (Intel Xeon).", "pydefect, finite-size charge corrections, 10 runs: 2 to 3 s each on 4 vCPUs (AMD EPYC), summing to 23 s.", "Its runs, timed or not, include those on the perfect crystal, and any on an element, but not those behind its hull of competing phases."]}}